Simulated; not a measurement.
{"formula": "ZnSc2S4", "space_group": "Fd-3m", "property": "electronic permittivity and Born charges", "method": {"name": "HSE06 perturbation theory, with the ions held, on the structure from r²SCAN", "program": "dft", "known_error": "In our tests of HSE06 on 19 crystals without moments, the electronic permittivity was typically 2% from the measured one, and at worst 35% too low."}, "notes": ["The indices and the reflectance, at normal incidence, hold well below the gap and above the vibrations, and the polarisability is by Clausius and Mossotti's relation.", "Tensors have x along a and y in the plane of a and b, and a Born tensor is that of the atom at its site's listed position, with a row for each direction of the field.", "The structure's stability wasn't tested in HSE06."], "caution": "Some of these results are doubtful; see the notes after them.", "values": {"electronic_permittivity": 6.15, "refractive_index": 2.48, "principal_refractive_indices": [2.479, 2.479, 2.479], "birefringence": 0.0, "reflectance_below_the_gap": 0.181, "electronic_polarisability_Å3_per_formula_unit": 21.8, "electronic_permittivity_tensor": [[6.15, 0, 0], [0, 6.15, 0], [0, 0, 6.15]], "born_charges_e": [{"site": "Zn", "mean": 2.61}, {"site": "Sc", "mean": 3.54, "tensor": [[3.54, 0.5, 0.5], [0.5, 3.54, 0.5], [0.5, 0.5, 3.54]]}, {"site": "S", "mean": -2.42, "tensor": [[-2.42, -0.19, -0.19], [-0.19, -2.42, -0.19], [-0.19, -0.19, -2.42]]}]}, "structure": {"origin_choice": 2, "cell": {"a": 10.491}, "sites": [["Zn", "8a", 0.125, 0.125, 0.125], ["Sc", "16d", 0.5, 0.5, 0.5], ["S", "32e", 0.2545, 0.2545, 0.2545]], "relaxed_in": "r²SCAN", "starting_structure": "a calculated one from the Materials Project"}, "ground_state": {"method": "r²SCAN", "program": "dft", "energy_above_hull_meV_per_atom": 3, "magnetic_order": "none"}, "notes_on_the_results": {"notes": ["Where the gap without exact exchange is narrow or closed, as it is here, HSE06's electronic permittivity can be far off.", "The remaining notes are on the crystal's structure and ground state.", "Learned potentials relaxed some other structures of this formula and put them higher, and DFT didn't calculate them, so one may still be lower.", "At its size, the gap in r²SCAN is typically 20 to 40% too narrow, by our tests, and can be under half the real one."]}, "run_times": {"this_property": ["HSE06 single point (14 atoms, 3×3×3 k-mesh): 10 s on 16 vCPUs (AMD EPYC).", "HSE06 DFPT permittivity and Born charges with their ground state (14 atoms, 3×3×3 k-mesh, 4×4×4 k-mesh for the field's response in a reduced basis, 2×2×2 k-mesh for the exact exchange in that response): 5.2 min on 32 vCPUs (AMD EPYC).", "Together these used 2.8 vCPU-hours."]}}